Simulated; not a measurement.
{"formula": "CoCr2Se3S", "space_group": "Cm", "property": "magnetic ground state among collinear orders", "method": {"name": "r²SCAN", "program": "dft", "known_error": "On insulators without a U in our tests, it told rightly whether a magnet has a net moment or is an antiferromagnet in 124 of 135, missed measured ordered moments by 0.4 μB on average, and gave an order to 9 of 22 that really have none. Its competing phases and elements may have used one too. Put on one zero, their energies agreed within 0.13 meV per atom in nine of ten, but about one magnetic run in fifty ended in another state."}, "notes": ["The moments are spins alone, and a site's is that within a sphere whose radius is about 0.4 of its atom's shortest bond.", "A label such as Cr1 counts that element's sites, in the structure's order.", "r²SCAN's large moments can open a gap in a chalcogenide or pnictide of Fe, Co or Ni that is really a metal, as FeSe is, though a real gap may also be over twice as wide."], "caution": "Some of these results are doubtful; see the notes after them.", "structure": {"cell": {"a": 13.128, "b": 3.608, "c": 6.187, "beta": 118.71}, "sites": [["Co", "2a", 0, 0, 0], ["Cr", "2a", 0.2511, 0, 0.2605], ["Cr", "2a", 0.7366, 0, 0.6968], ["Se", "2a", 0.361, 0, 0.0139], ["Se", "2a", 0.6276, 0, 0.9507], ["Se", "2a", 0.8776, 0, 0.5347], ["S", "2a", 0.1249, 0, 0.4349]], "relaxed_in": "r²SCAN", "starting_structure": "a calculated one from the Materials Project"}, "values": {"magnetic_order": "antiferromagnetic", "kind_of_order_is_decided_in_this_method": true, "net_moment_μB_per_formula_unit": 0.0, "site_moments_μB": {"Co": [2.33, -2.33], "Cr1": [2.69, -2.69], "Cr2": [2.72, -2.72], "Se1": [0.14, -0.14], "Se2": [0.14, -0.14]}, "list_of_orders": [{"order": "the ground state's order (spins opposed in all of the Co–Cr1 pairs at 2.89 Å, all of the Co–Cr2 pairs at 3.04 Å, all of the Cr1–Cr2 pairs at 3.33 Å, all of the Co–Cr2 pairs at 4.69 Å and all at 4.72 Å)", "energy_meV_per_magnetic_atom": -79}, {"order": "spins opposed in all of the Co–Cr1 pairs at 2.89 Å, all of the Co–Cr2 pairs at 3.04 Å, half of the Cr1–Cr2 pairs at 3.33 Å, half of the Co–Cr2 pairs at 4.69 Å and none at 4.72 Å", "energy_meV_per_magnetic_atom": -66}, {"order": "Co opposed to Cr (spins opposed in all of the Co–Cr1 pairs at 2.89 Å, all of the Co–Cr2 pairs at 3.04 Å, none of the Cr1–Cr2 pairs at 3.33 Å, all of the Co–Cr2 pairs at 4.69 Å and all at 4.72 Å)", "energy_meV_per_magnetic_atom": -56}, {"order": "parallel spins (1.4 μB on Co)", "energy_meV_per_magnetic_atom": 0}]}, "ground_state": {"method": "r²SCAN", "program": "dft", "energy_above_hull_meV_per_atom": 43}, "notes_on_the_results": {"notes": ["By their coarse meshes of k-points, the list's energies can be several meV off.", "Spins are opposed in all of the Co–Cr1 pairs at 2.89 Å and in all of the Co–Cr2 pairs at 3.04 Å. The spins form alternating (001) layers, 1.4 to 2.4 Å apart.", "This is the lowest state found from 39 collinear starts. The list's distances and energies, per Co or Cr atom, are from rougher runs with fewer k-points, on one structure close to the final one. With the two compared states relaxed and with the full k-points, this state lies 50 meV per Co or Cr atom below parallel spins. The list leaves out further states, from −49 up. In the list, the state at 0 is a metal."]}}